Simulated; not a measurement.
{"material": "amorphous La₁O₀.₉₁N₀.₃₉ on InGaAs₂", "family": "amorphous insulators on silicon, germanium and other cubic channels", "design": {"channel": "InGaAs2", "host": "La", "guest": null, "share": 0.4, "nitrogen": 0.3}, "what": "one periodic stack of amorphous La₁O₀.₉₁N₀.₃₉ and InGaAs₂(001), with two interfaces", "formula": "Ga24In24La55As40N25O57", "method": "A stack is periodic, with two abrupt interfaces on InGaAs₂(001), and has no native oxide, interlayer, hydrogen or fixed charge. Both of the channel's faces end in Ga and In. The insulator has just enough extra anions to take the electrons of the faces' cut bonds. The channel is an unstrained, ordered cell of eight atoms, and not a random alloy. The insulator was melted and quenched between the faces by the learned potential PET-MAD, with every mass set to 25 u, under restraints that keep the channel whole, its back bonds free of anions, the anions apart and the film unpolarised. Then r²SCAN relaxed it for up to about eight steps at one k-point, with the channel's inner planes held, and lined up the two sides by the potentials at their atoms. The insulator's edges are medians over 6 cells of the glass alone, which PET-MAD quenched and r²SCAN relaxed. They are from PBE0 with 1/ε∞ of exact exchange, in one snapshot of PET-MAD's zero-point and 300 K vibrations. The channel's edges are HSE06's at r²SCAN's lattice, with the valence edge raised as spin–orbit coupling raises r²SCAN's. The code is our DFT code, but for the channel's lattice and spin–orbit shift and the glass's ε∞, which are VASP's.", "check_against_measurements": {"summary": "This method failed its check, against internal photoemission from one group on 12 channels and photoemission from seven groups on silicon. Between channels, a change in the insulator's conduction edge over the channel's valence edge was 0.68 eV off (root mean square), where 0.5 was allowed and predicting no change gives 0.70. A change of insulator was 0.69 eV off for electrons, against 0.64, and 0.87 for holes, against 0.92. Without silica, both were about twice as far off as predicting no change. Against internal photoemission, the conduction edges of insulators other than silica lay 0.5 eV too low on silicon, on average, and 0.5 eV too high on germanium. Barriers for holes were 0.7 eV too high on average, and Al₂O₃'s and HfO₂'s on silicon 0.9 to 2.3 eV too high. Nine of the alloy channels weren't compared, SiGe among them. The channel's gap, which the barrier for electrons subtracts, is unchecked, as are the density, the permittivity and the bonds.", "properties": {}}, "caveats": ["The potential feels no long-range field, and it sets where the ions near the interface end up, and so the interface's dipole. Melting eight pairs again in r²SCAN moved their mean barriers by up to 0.7 eV, and the standard errors leave that out.", "A stack has a gap if r²SCAN gives it over 0.3 eV at its one k-point. The others are averaged in, and the mean is unsound if they are the majority.", "By our own rule, a cell is partly crystallised if its cations' strongest Bragg peak is over half a perfect crystal's. Glassy ones have 0.15 to 0.4 of it, and some lie between.", "The hybrid's gaps of these glasses can miss those of real films by about 2 eV either way. Silica's is 9.9 eV against a measured 8.9 (Afanas'ev and Stesmans, 2000)."], "this_stack": {"electron_barrier_ev": 1.487, "hole_barrier_ev": 0.793, "r2scan_gap_at_one_k_point_ev": 1.443}, "mean_of_all_stacks": {"electron_barrier_ev": 1.502, "hole_barrier_ev": 0.777, "percent_with_a_gap": 100.0}, "partly_crystallised": false, "strongest_bragg_peak_of_the_cations": 0.244, "mean_atom_of_the_channel_faces": {"bonds_to_insulator_anions": 1.938, "bonds_to_insulator_cations": 0.0, "bonds_along_the_face": 0.0, "share_with_under_four_bonds": 0.125}, "largest_force_left_ev_angstrom": 0.291, "quench_ps": 13.8, "structure_from_learned_potential": {"lattice_angstrom": [[11.782, 0.0, 0.0], [0.0, 11.782, 0.0], [0.0, 0.0, 35.627]], "sites_fractional": [["Ga", 0.0134, 0.0559, 0.415], ["In", 0.2401, 0.2382, 0.4131], ["Ga", 0.0355, 0.5014, 0.413], ["In", 0.2311, 0.742, 0.4085], ["Ga", 0.5277, 0.0028, 0.4147], ["In", 0.7146, 0.2475, 0.4196], ["Ga", 0.4993, 0.5302, 0.414], ["In", 0.7454, 0.7132, 0.4182], ["As", 0.1275, 0.3723, 0.3695], ["As", 0.3924, 0.1206, 0.3758], ["As", 0.1003, 0.8831, 0.3724], ["As", 0.3854, 0.6386, 0.3705], ["As", 0.5991, 0.3797, 0.3748], ["As", 0.8769, 0.1509, 0.3749], ["As", 0.6285, 0.8624, 0.3759], ["As", 0.8962, 0.6174, 0.3737], ["Ga", 0.9989, 0.2537, 0.3299], ["In", 0.2511, 0.0003, 0.3322], ["Ga", 0.9983, 0.7491, 0.3302], ["In", 0.2552, 0.5042, 0.3291], ["Ga", 0.4989, 0.2489, 0.3313], ["In", 0.7549, 0.003, 0.3334], ["Ga", 0.5083, 0.7583, 0.3298], ["In", 0.7488, 0.4968, 0.3327], ["As", 0.1151, 0.125, 0.2894], ["As", 0.385, 0.375, 0.2894], ["As", 0.1151, 0.625, 0.2894], ["As", 0.385, 0.875, 0.2894], ["As", 0.6151, 0.125, 0.2894], ["As", 0.885, 0.375, 0.2894], ["As", 0.6151, 0.625, 0.2894], ["As", 0.885, 0.875, 0.2894], ["Ga", 0.0, 0.0, 0.248], ["In", 0.25, 0.25, 0.248], ["Ga", 0.0, 0.5, 0.248], ["In", 0.25, 0.75, 0.248], ["Ga", 0.5, 0.0, 0.248], ["In", 0.75, 0.25, 0.248], ["Ga", 0.5, 0.5, 0.248], ["In", 0.75, 0.75, 0.248], ["As", 0.1151, 0.375, 0.2067], ["As", 0.385, 0.125, 0.2067], ["As", 0.1151, 0.875, 0.2067], ["As", 0.385, 0.625, 0.2067], ["As", 0.6151, 0.375, 0.2067], ["As", 0.885, 0.125, 0.2067], ["As", 0.6151, 0.875, 0.2067], ["As", 0.885, 0.625, 0.2067], ["Ga", 0.0, 0.25, 0.1653], ["In", 0.25, 0.0, 0.1653], ["Ga", 0.0, 0.75, 0.1653], ["In", 0.25, 0.5, 0.1653], ["Ga", 0.5, 0.25, 0.1653], ["In", 0.75, 0.0, 0.1653], ["Ga", 0.5, 0.75, 0.1653], ["In", 0.75, 0.5, 0.1653], ["As", 0.1151, 0.125, 0.124], ["As", 0.385, 0.375, 0.124], ["As", 0.1151, 0.625, 0.124], ["As", 0.385, 0.875, 0.124], ["As", 0.6151, 0.125, 0.124], ["As", 0.885, 0.375, 0.124], ["As", 0.6151, 0.625, 0.124], ["As", 0.885, 0.875, 0.124], ["Ga", 0.0006, 0.0011, 0.0826], ["In", 0.25, 0.2509, 0.0803], ["Ga", 0.0008, 0.4964, 0.0813], ["In", 0.2515, 0.7529, 0.0817], ["Ga", 0.4994, 0.0009, 0.0825], ["In", 0.7544, 0.2452, 0.0816], ["Ga", 0.4971, 0.5023, 0.0835], ["In", 0.7524, 0.7471, 0.0823], ["As", 0.1267, 0.3915, 0.037], ["As", 0.3707, 0.1042, 0.0385], ["As", 0.1162, 0.8806, 0.0398], ["As", 0.3828, 0.6252, 0.0394], ["As", 0.6178, 0.3835, 0.0421], ["As", 0.8942, 0.1212, 0.0377], ["As", 0.6277, 0.8809, 0.04], ["As", 0.8802, 0.6165, 0.0391], ["Ga", 0.0326, 0.2452, 0.9988], ["In", 0.1898, 0.0092, 0.9835], ["Ga", 0.008, 0.7414, 0.0021], ["In", 0.2237, 0.5511, 0.991], ["Ga", 0.484, 0.254, 0.0115], ["In", 0.7968, 0.9589, 0.9947], ["Ga", 0.521, 0.7384, 0.0035], ["In", 0.7321, 0.5237, 0.9922], ["La", 0.4727, 0.5927, 0.5729], ["La", 0.286, 0.7679, 0.9332], ["La", 0.4933, 0.4477, 0.9335], ["O", 0.4305, 0.7948, 0.8782], ["La", 0.7839, 0.4573, 0.8831], ["O", 0.7929, 0.8825, 0.6337], ["O", 0.1303, 0.359, 0.5444], ["O", 0.8139, 0.5679, 0.8109], ["O", 0.1279, 0.6127, 0.4379], ["La", 0.6568, 0.0461, 0.7684], ["N", 0.5316, 0.6723, 0.6838], ["La", 0.1429, 0.5012, 0.9042], ["La", 0.449, 0.9678, 0.8444], ["O", 0.5903, 0.4362, 0.5556], ["O", 0.6378, 0.0952, 0.4339], ["O", 0.3374, 0.6436, 0.5284], ["O", 0.2982, 0.1074, 0.8522], ["N", 0.7082, 0.436, 0.9416], ["La", 0.52, 0.3351, 0.7568], ["N", 0.8327, 0.7107, 0.4696], ["O", 0.4697, 0.9603, 0.462], ["La", 0.1561, 0.9595, 0.8668], ["La", 0.7307, 0.2377, 0.681], ["La", 0.5919, 0.2263, 0.8583], ["N", 0.4974, 0.2461, 0.9604], ["La", 0.6393, 0.4804, 0.4925], ["O", 0.4754, 0.9816, 0.7706], ["La", 0.8145, 0.7059, 0.7577], ["O", 0.4721, 0.8194, 0.9607], ["N", 0.3139, 0.5454, 0.9381], ["La", 0.0038, 0.8029, 0.4564], ["La", 0.502, 0.8026, 0.7397], ["La", 0.7744, 0.4611, 0.5912], ["N", 0.8698, 0.6626, 0.6895], ["O", 0.974, 0.0033, 0.8895], ["O", 0.2161, 0.2766, 0.7787], ["O", 0.4682, 0.2074, 0.8023], ["O", 0.1551, 0.0573, 0.6259], ["O", 0.8464, 0.3934, 0.704], ["O", 0.0095, 0.4923, 0.7597], ["N", 0.1524, 0.7582, 0.8789], ["O", 0.6757, 0.3734, 0.8245], ["O", 0.2523, 0.9057, 0.8088], ["N", 0.4691, 0.1481, 0.5428], ["O", 0.6636, 0.394, 0.6406], ["La", 0.2776, 0.015, 0.4783], ["La", 0.1733, 0.7703, 0.552], ["N", 0.2654, 0.9764, 0.9296], ["O", 0.6633, 0.5064, 0.75], ["La", 0.9642, 0.7555, 0.9146], ["N", 0.9891, 0.8156, 0.5229], ["O", 0.4399, 0.7459, 0.6102], ["La", 0.8199, 0.3968, 0.772], ["O", 0.5048, 0.0678, 0.8972], ["La", 0.3377, 0.646, 0.6598], ["La", 0.0774, 0.2081, 0.5884], ["La", 0.7746, 0.0008, 0.8876], ["O", 0.4114, 0.4641, 0.7927], ["La", 0.474, 0.0782, 0.6743], ["La", 0.3214, 0.1139, 0.7696], ["O", 0.1165, 0.5907, 0.5341], ["La", 0.5845, 0.558, 0.814], ["O", 0.3777, 0.1836, 0.6254], ["La", 0.7802, 0.0622, 0.5995], ["O", 0.5819, 0.6855, 0.521], ["O", 0.2287, 0.5077, 0.6989], ["O", 0.2473, 0.3229, 0.4659], ["O", 0.9481, 0.5251, 0.6174], ["La", 0.3045, 0.698, 0.832], ["La", 0.3306, 0.0534, 0.5727], ["La", 0.2173, 0.4793, 0.7634], ["La", 0.9545, 0.5673, 0.5005], ["N", 0.1407, 0.7214, 0.619], ["N", 0.4055, 0.2163, 0.7156], ["La", 0.0038, 0.4929, 0.6898], ["N", 0.7434, 0.9675, 0.5343], ["O", 0.1691, 0.0984, 0.5309], ["La", 0.2904, 0.3224, 0.8384], ["La", 0.6165, 0.0996, 0.5012], ["N", 0.7094, 0.0359, 0.9496], ["La", 0.69, 0.5462, 0.6845], ["O", 0.9516, 0.5686, 0.8862], ["O", 0.6489, 0.0388, 0.835], ["O", 0.1963, 0.5145, 0.8394], ["N", 0.056, 0.953, 0.7019], ["N", 0.1015, 0.6723, 0.9647], ["La", 0.3098, 0.1838, 0.9202], ["La", 0.4361, 0.7674, 0.4892], ["La", 0.8369, 0.9389, 0.6944], ["O", 0.6249, 0.1513, 0.6257], ["La", 0.5995, 0.7332, 0.9121], ["La", 0.7616, 0.7689, 0.5295], ["O", 0.4311, 0.53, 0.4615], ["La", 0.1409, 0.5001, 0.5947], ["N", 0.9635, 0.7885, 0.7889], ["N", 0.1298, 0.166, 0.966], ["N", 0.1349, 0.117, 0.4414], ["O", 0.7003, 0.243, 0.7498], ["O", 0.6071, 0.6405, 0.9735], ["O", 0.7815, 0.2349, 0.894], ["La", 0.9355, 0.0145, 0.5189], ["La", 0.1886, 0.8948, 0.657], ["La", 0.2521, 0.5061, 0.4874], ["O", 0.4817, 0.7183, 0.7973], ["O", 0.6325, 0.5864, 0.4335], ["O", 0.7139, 0.6452, 0.6114], ["O", 0.6568, 0.0545, 0.6989], ["N", 0.3445, 0.4899, 0.618], ["O", 0.1918, 0.6722, 0.7784], ["La", 0.0039, 0.1985, 0.9128], ["O", 0.6017, 0.5622, 0.88], ["La", 0.5171, 0.28, 0.5915], ["O", 0.3296, 0.8957, 0.531], ["La", 0.5116, 0.0192, 0.9585], ["La", 0.2988, 0.3404, 0.6644], ["La", 0.9176, 0.7179, 0.6293], ["La", 0.0791, 0.2594, 0.4913], ["La", 0.119, 0.8473, 0.7611], ["O", 0.0027, 0.4245, 0.4581], ["O", 0.3792, 0.9, 0.6837], ["O", 0.4388, 0.3285, 0.8834], ["N", 0.9073, 0.1696, 0.5609], ["La", 0.0527, 0.1513, 0.6821], ["O", 0.7974, 0.5346, 0.5319], ["N", 0.1596, 0.301, 0.8918], ["O", 0.6921, 0.2951, 0.4756], ["La", 0.5988, 0.7949, 0.6397], ["N", 0.6974, 0.8588, 0.7431], ["O", 0.771, 0.8043, 0.895], ["O", 0.2403, 0.8209, 0.4615], ["La", 0.0118, 0.6198, 0.8205], ["O", 0.9352, 0.9821, 0.4533], ["O", 0.9052, 0.8321, 0.9735], ["N", 0.8793, 0.1192, 0.6611], ["N", 0.1091, 0.327, 0.646], ["La", 0.736, 0.2467, 0.9617], ["O", 0.9265, 0.2976, 0.9629]]}, "structure_after_r2scan": {"lattice_angstrom": [[11.782, 0.0, 0.0], [0.0, 11.782, 0.0], [0.0, 0.0, 35.627]], "sites_fractional": [["Ga", 0.0148, 0.0281, 0.4126], ["In", 0.2376, 0.2284, 0.4104], ["Ga", 0.0322, 0.4942, 0.4068], ["In", 0.2249, 0.7382, 0.4048], ["Ga", 0.5301, 0.0039, 0.4153], ["In", 0.7184, 0.2512, 0.4212], ["Ga", 0.4906, 0.5354, 0.4133], ["In", 0.7488, 0.7053, 0.4218], ["As", 0.129, 0.3642, 0.366], ["As", 0.3959, 0.1178, 0.3745], ["As", 0.0987, 0.879, 0.369], ["As", 0.3845, 0.6418, 0.368], ["As", 0.5972, 0.3803, 0.3759], ["As", 0.8776, 0.1451, 0.3767], ["As", 0.6331, 0.8617, 0.3776], ["As", 0.8908, 0.6157, 0.3726], ["Ga", 0.9951, 0.2483, 0.3298], ["In", 0.2514, 0.9993, 0.3318], ["Ga", 0.9941, 0.7456, 0.3293], ["In", 0.2554, 0.5036, 0.3287], ["Ga", 0.4996, 0.2498, 0.3315], ["In", 0.7546, 0.003, 0.3342], ["Ga", 0.5117, 0.7615, 0.3301], ["In", 0.7451, 0.4943, 0.3327], ["As", 0.1151, 0.125, 0.2894], ["As", 0.385, 0.375, 0.2894], ["As", 0.1151, 0.625, 0.2894], ["As", 0.385, 0.875, 0.2894], ["As", 0.6151, 0.125, 0.2894], ["As", 0.885, 0.375, 0.2894], ["As", 0.6151, 0.625, 0.2894], ["As", 0.885, 0.875, 0.2894], ["Ga", 0.0, 0.0, 0.248], ["In", 0.25, 0.25, 0.248], ["Ga", 0.0, 0.5, 0.248], ["In", 0.25, 0.75, 0.248], ["Ga", 0.5, 0.0, 0.248], ["In", 0.75, 0.25, 0.248], ["Ga", 0.5, 0.5, 0.248], ["In", 0.75, 0.75, 0.248], ["As", 0.1151, 0.375, 0.2067], ["As", 0.385, 0.125, 0.2067], ["As", 0.1151, 0.875, 0.2067], ["As", 0.385, 0.625, 0.2067], ["As", 0.6151, 0.375, 0.2067], ["As", 0.885, 0.125, 0.2067], ["As", 0.6151, 0.875, 0.2067], ["As", 0.885, 0.625, 0.2067], ["Ga", 0.0, 0.25, 0.1653], ["In", 0.25, 0.0, 0.1653], ["Ga", 0.0, 0.75, 0.1653], ["In", 0.25, 0.5, 0.1653], ["Ga", 0.5, 0.25, 0.1653], ["In", 0.75, 0.0, 0.1653], ["Ga", 0.5, 0.75, 0.1653], ["In", 0.75, 0.5, 0.1653], ["As", 0.1151, 0.125, 0.124], ["As", 0.385, 0.375, 0.124], ["As", 0.1151, 0.625, 0.124], ["As", 0.385, 0.875, 0.124], ["As", 0.6151, 0.125, 0.124], ["As", 0.885, 0.375, 0.124], ["As", 0.6151, 0.625, 0.124], ["As", 0.885, 0.875, 0.124], ["Ga", 0.0002, 0.0008, 0.0833], ["In", 0.2493, 0.2514, 0.0807], ["Ga", 0.9994, 0.497, 0.0816], ["In", 0.2523, 0.7514, 0.0822], ["Ga", 0.4995, 0.0004, 0.0826], ["In", 0.7526, 0.2464, 0.0818], ["Ga", 0.4964, 0.5021, 0.0835], ["In", 0.7523, 0.7468, 0.0824], ["As", 0.1235, 0.39, 0.0384], ["As", 0.3658, 0.1011, 0.0399], ["As", 0.1137, 0.8776, 0.0418], ["As", 0.3797, 0.6214, 0.0401], ["As", 0.6142, 0.3811, 0.0422], ["As", 0.8924, 0.1213, 0.0399], ["As", 0.6254, 0.8805, 0.0413], ["As", 0.8766, 0.6137, 0.0397], ["Ga", 0.0262, 0.2447, 0.0009], ["In", 0.184, 0.0058, 0.9858], ["Ga", 0.0047, 0.7399, 0.0038], ["In", 0.2181, 0.5472, 0.9918], ["Ga", 0.4802, 0.2498, 0.0117], ["In", 0.7962, 0.9604, 0.9966], ["Ga", 0.516, 0.7385, 0.0053], ["In", 0.7258, 0.523, 0.9926], ["La", 0.4487, 0.5814, 0.5737], ["La", 0.2761, 0.7656, 0.9346], ["La", 0.4828, 0.4408, 0.9319], ["O", 0.4141, 0.7847, 0.8803], ["La", 0.7715, 0.4534, 0.8822], ["O", 0.7712, 0.8664, 0.6334], ["O", 0.0811, 0.3746, 0.5359], ["O", 0.7994, 0.5594, 0.8118], ["O", 0.1301, 0.6019, 0.4293], ["La", 0.6403, 0.0345, 0.7674], ["N", 0.5063, 0.66, 0.6837], ["La", 0.1298, 0.4907, 0.905], ["La", 0.4403, 0.9542, 0.844], ["O", 0.5644, 0.423, 0.5551], ["O", 0.6259, 0.1074, 0.4378], ["O", 0.3115, 0.624, 0.5289], ["O", 0.2997, 0.0968, 0.8567], ["N", 0.6998, 0.4385, 0.9419], ["La", 0.5038, 0.3243, 0.7563], ["N", 0.8292, 0.6747, 0.4736], ["O", 0.4621, 0.9513, 0.4607], ["La", 0.1454, 0.9553, 0.8681], ["La", 0.7121, 0.224, 0.6807], ["La", 0.5823, 0.2157, 0.8567], ["N", 0.4932, 0.2377, 0.961], ["La", 0.6178, 0.4846, 0.4935], ["O", 0.4583, 0.9691, 0.7711], ["La", 0.7975, 0.6959, 0.7568], ["O", 0.4619, 0.816, 0.963], ["N", 0.3041, 0.5325, 0.9389], ["La", 0.0083, 0.7662, 0.4656], ["La", 0.4814, 0.7898, 0.7409], ["La", 0.7479, 0.4469, 0.593], ["N", 0.8554, 0.6475, 0.6896], ["O", 0.9605, 0.9976, 0.8901], ["O", 0.2054, 0.2651, 0.7799], ["O", 0.4549, 0.1962, 0.8014], ["O", 0.1265, 0.0467, 0.623], ["O", 0.8308, 0.3792, 0.7035], ["O", 0.9943, 0.476, 0.7611], ["N", 0.139, 0.7573, 0.8815], ["O", 0.6625, 0.3645, 0.8244], ["O", 0.2367, 0.8945, 0.8105], ["N", 0.4491, 0.1326, 0.5446], ["O", 0.6335, 0.3807, 0.6425], ["La", 0.2652, 0.0004, 0.4762], ["La", 0.1518, 0.7563, 0.5517], ["N", 0.2524, 0.9718, 0.9316], ["O", 0.6465, 0.4968, 0.7501], ["La", 0.9549, 0.7513, 0.916], ["N", 0.9718, 0.8336, 0.5283], ["O", 0.412, 0.7391, 0.6102], ["La", 0.8032, 0.3872, 0.7714], ["O", 0.5267, 0.0339, 0.8973], ["La", 0.3135, 0.6322, 0.6601], ["La", 0.0555, 0.2018, 0.5826], ["La", 0.7578, 0.9956, 0.8888], ["O", 0.3967, 0.4534, 0.7935], ["La", 0.4565, 0.0641, 0.6734], ["La", 0.3071, 0.1029, 0.7671], ["O", 0.075, 0.6131, 0.5124], ["La", 0.5684, 0.55, 0.8139], ["O", 0.357, 0.1691, 0.6249], ["La", 0.764, 0.0439, 0.599], ["O", 0.5636, 0.6756, 0.523], ["O", 0.2087, 0.4909, 0.6993], ["O", 0.2419, 0.312, 0.4636], ["O", 0.9246, 0.5113, 0.6159], ["La", 0.2866, 0.6916, 0.8331], ["La", 0.3074, 0.0399, 0.5719], ["La", 0.2006, 0.4676, 0.7641], ["La", 0.921, 0.4977, 0.5], ["N", 0.1163, 0.7013, 0.6182], ["N", 0.3929, 0.2019, 0.715], ["La", 0.986, 0.4812, 0.6892], ["N", 0.721, 0.9516, 0.5335], ["O", 0.1594, 0.1026, 0.5276], ["La", 0.2812, 0.3106, 0.839], ["La", 0.5882, 0.0712, 0.5037], ["N", 0.71, 0.0393, 0.9527], ["La", 0.6678, 0.5363, 0.6842], ["O", 0.9404, 0.5639, 0.8869], ["O", 0.6454, 0.034, 0.8326], ["O", 0.1809, 0.5049, 0.8405], ["N", 0.0431, 0.9432, 0.7002], ["N", 0.0975, 0.6689, 0.9673], ["La", 0.2964, 0.1795, 0.923], ["La", 0.4209, 0.7499, 0.4883], ["La", 0.8167, 0.9248, 0.6936], ["O", 0.6098, 0.1378, 0.6243], ["La", 0.5869, 0.7261, 0.913], ["La", 0.7556, 0.7506, 0.5316], ["O", 0.4138, 0.5342, 0.4594], ["La", 0.1165, 0.4893, 0.5944], ["N", 0.9502, 0.7761, 0.787], ["N", 0.1232, 0.1626, 0.9692], ["N", 0.1344, 0.1028, 0.437], ["O", 0.6853, 0.2313, 0.7495], ["O", 0.6031, 0.642, 0.9757], ["O", 0.7711, 0.2351, 0.8947], ["La", 0.9038, 0.0099, 0.5133], ["La", 0.1689, 0.8847, 0.6548], ["La", 0.2268, 0.5029, 0.4819], ["O", 0.4659, 0.7139, 0.8005], ["O", 0.6125, 0.6041, 0.4358], ["O", 0.6859, 0.6287, 0.6152], ["O", 0.6392, 0.039, 0.6977], ["N", 0.3175, 0.4784, 0.6179], ["O", 0.1806, 0.6632, 0.7772], ["La", 0.9935, 0.1892, 0.9154], ["O", 0.5858, 0.5556, 0.8799], ["La", 0.4981, 0.2662, 0.5922], ["O", 0.3073, 0.8824, 0.5297], ["La", 0.5123, 0.0134, 0.9592], ["La", 0.2771, 0.3279, 0.6627], ["La", 0.8961, 0.7031, 0.6291], ["La", 0.0744, 0.2423, 0.4844], ["La", 0.106, 0.8376, 0.761], ["O", 0.0046, 0.4076, 0.4496], ["O", 0.3551, 0.8914, 0.6838], ["O", 0.43, 0.3169, 0.8838], ["N", 0.8858, 0.1591, 0.5612], ["La", 0.0341, 0.138, 0.678], ["O", 0.7711, 0.5336, 0.5371], ["N", 0.1488, 0.2895, 0.8931], ["O", 0.7246, 0.3313, 0.4733], ["La", 0.5729, 0.7833, 0.6404], ["N", 0.674, 0.842, 0.7429], ["O", 0.758, 0.8003, 0.8976], ["O", 0.2358, 0.8048, 0.4593], ["La", 0.995, 0.6101, 0.8202], ["O", 0.9449, 0.9492, 0.4509], ["O", 0.9037, 0.833, 0.9759], ["N", 0.8587, 0.1036, 0.6619], ["N", 0.0919, 0.3235, 0.641], ["La", 0.7305, 0.2482, 0.9612], ["O", 0.9225, 0.2987, 0.965]]}, "definitions": "The barrier for holes is the channel's valence edge less the insulator's, and that for electrons is the insulator's conduction edge less the channel's. By our own rule, the glass's valence edge passes over one filled level for every 20 anions, which in oxides usually puts it 0.2 to 0.7 eV under the highest, and with nitrogen can put it further. Its conduction edge passes over up to as many empty levels that are spread over fewer than ten atoms.", "run_times": ["r²SCAN and HSE06 on the channel's crystal in our DFT code (8 atoms): 279 s on 16 vCPUs (AMD EPYC).", "melt, quench and vibrations of the glass with PET-MAD, 6 runs (92 atoms): 809 to 1,671 s each on 4 vCPUs (AMD EPYC, Intel Xeon).", "r²SCAN relaxation of the glass in our DFT code, 6 runs (92 atoms): 412 to 1,314 s each on 16 vCPUs (AMD EPYC).", "levels of the glass in our DFT code, once with HSE06 and twice with dielectric-dependent PBE0, 6 runs (92 atoms): 327 to 481 s each on 16 vCPUs (AMD EPYC).", "melt and quench of the insulator on the channel with PET-MAD, 10 runs (225 atoms): 472 to 1,448 s each on 16 vCPUs (AMD EPYC, Intel Xeon).", "r²SCAN relaxation of the stack in our DFT code, 10 runs (225 atoms): 410 to 876 s each on 16 vCPUs (AMD EPYC, Intel Xeon)."]}